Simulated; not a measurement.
{"formula": "LaNi2Si", "space_group": "R-3m", "property": "relaxed structure and formation energy", "method": {"name": "r²SCAN", "program": "dft", "known_error": "On alloys and other crystals with few anions or none in our tests, it missed measured formation enthalpies by 0.05 eV per atom and volumes by 1.5% on average."}, "notes": ["A learned potential took the relaxation's first steps, and DFT finished it. No distortion of lower symmetry was looked for, except any that an order of spins or orbitals brings, so the crystal may be unstable against one.", "The hull is built from a list of measured and predicted phases of these elements, in the same method. Most of those were relaxed by a learned potential and then loosely by DFT, which in a few left the potential's cell as it was.", "In our tests the cohesive energies of 22 transition metals missed by 0.4 eV per atom on average, and a compound carries its elements' errors in proportion.", "The states at the Fermi level are averaged over about 0.1 eV.", "The formation energy is relative to double hcp La, ferromagnetic fcc Ni and diamond Si.", "Our list of phases has no other structure of this formula, so none was compared."], "structure": {"cell": {"a": 3.985, "c": 15.147}, "sites": [["La", "3a", 0, 0, 0], ["Ni", "6c", 0, 0, 0.1977], ["Si", "3b", 0, 0, 0.5]], "relaxed_in": "r²SCAN", "before_relaxation": {"source": "a measured one from the Crystallography Open Database", "space_group": "R-3m", "cell": {"a": 4.026, "c": 15.066}, "sites": [["La", "3a", 0, 0, 0], ["Ni", "6c", 0, 0, 0.1976], ["Si", "3b", 0, 0, 0.5]]}}, "values": {"formation_energy_eV_per_atom": -0.661, "energy_above_hull_meV_per_atom": 0, "cohesive_energy_eV_per_atom": 5.14, "band_gap_eV": 0.0, "states_at_fermi_level_per_eV_per_atom": 0.57, "unenhanced_sommerfeld_coefficient_mJ_per_K2_per_mol_of_atoms": 1.33, "density_g_per_cm3": 6.8, "volume_Å3_per_atom": 17.36, "magnetic_order": "none", "dimensions_of_bonding": 3, "is_polar": false, "nearest_neighbours_Å": {"Ni–Si": 2.35, "La–Ni": 2.99}, "neighbours": {"La": "8 Ni (2 at 2.99 and 6 at 3.08 Å), 6 Si at 3.42 Å and 6 La at 3.98 Å", "Ni": "3 Si at 2.35 Å, 3 Ni at 2.49 Å and 4 La (1 at 2.99 and 3 at 3.08 Å)", "Si": "6 Ni at 2.35 Å and 6 La at 3.42 Å [icosahedron]"}, "shortest_distances_of_other_pairs_Å": {"Si–Si": 3.98}, "lowest_mixture_of_other_formulas": [{"formula": "La2Ni3Si2", "space_group": "P2_1/c", "share_of_atoms": 0.7, "formation_energy_eV_per_atom": -0.709}, {"formula": "LaNi4Si", "space_group": "Cmmm", "share_of_atoms": 0.3, "formation_energy_eV_per_atom": -0.503, "structure_is_from": "the Materials Project"}], "energy_above_that_mixture_meV_per_atom": -13}, "measured": ["Measured at an unlisted temperature: a = 4.026 Å and c = 15.066 Å (Pani et al., CrystEngComm, 2022; COD 7245810). The relaxed volume is 1.5% smaller. In the measured cell, the relaxed fractional coordinates put every atom within 0.01 Å of its measured place.", "Measured: volume 17.63 Å³/atom (293 K, diffraction)."], "notes_on_the_results": {"notes": ["The relaxed crystal is itself among the listed phases, and the Materials Project or the COD lists a sample in its space group.", "No lower state came from starting with parallel or opposed spins."]}, "run_times": {"relaxation_and_ground_state": ["r²SCAN single point, 9 runs: from 3 s (4 atoms, 500 k-points, light settings) to 54 s (8 atoms, 392 k-points, spin-polarised, light settings) on 4 vCPUs, summing to 3.3 min.", "r²SCAN single point, 2 runs (8 atoms, 392 k-points, spin-polarised, light settings): 19 to 56 s each on 16 vCPUs (AMD EPYC).", "r²SCAN relaxation (4 atoms, 675 k-points, 7 steps): 28 s on 4 vCPUs (AMD EPYC).", "r²SCAN relaxation (4 atoms, 4,000 k-points, 6 steps): 21 s on 16 vCPUs (AMD EPYC).", "r²SCAN single point with band energies (4 atoms, 700 k-points, bands at 396 k-points): 18 s on 4 vCPUs (Intel Xeon).", "Together these used 42 vCPU-minutes."]}}